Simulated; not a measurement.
{"formula": "Ti2Mo2C3", "space_group": "C2/m", "property": "orbital make-up of the electronic states", "method": {"name": "r²SCAN, with Löwdin's projections of the states", "program": "our DFT code", "known_error": "In our tests on 61 crystals, our DFT code and VASP agreed within 0.05 eV on a centre and 1 point on a share nine times in ten, but another choice of orbitals often changes a share by 10 to 60% of itself, and typically moves a centre by 0.1 eV, or by 0.3 for an early metal's d and 0.7 for a metal's p."}, "notes": ["Our DFT code projects the states on free atoms' orbitals, made orthogonal by Löwdin's method, and our own script averages over energy, so counts and shares are approximate.", "A shell's centre is the mean energy of the middle 80% of its filled states, over all its element's atoms, and its marks are the means around their 10% and 90% points. Its count includes its share of the bonds, so a formally empty shell has one too.", "Energies are from the Fermi level, and states are counted down to −17 eV. A shell may have gaps between its marks, so its centre is a mean and needn't be a level. Weight in a distant band can pull a mark far out, and the centre too.", "Densities of states are of both spins, and are converged to about 5%, except beside narrow peaks and in dips. Those at the Fermi level are averaged over about 0.1 eV, so beside a steep edge they take in its tail.", "The rest of the states lies in shells that aren't named, such as most elements' outer s, or in no orbital, as between the atoms. Most metals' empty p shells aren't projected on, so their neighbours' counts and shares take in part of that weight."], "values": {"filled_shells": {"Ti 3d": {"electrons_per_atom": 2.8, "centre_eV": -2.96, "lower_mark_eV": -7.7, "upper_mark_eV": -0.5}, "Mo 4d": {"electrons_per_atom": 5.0, "centre_eV": -4.07, "lower_mark_eV": null, "upper_mark_eV": -0.8}, "C 2p": {"electrons_per_atom": 3.2, "centre_eV": -4.74, "lower_mark_eV": -6.5, "upper_mark_eV": -2.6}}, "states_at_the_fermi_level_per_eV_per_atom": 0.45, "mean_states_per_eV_per_atom_in_ranges_from_the_fermi_level": {"−1.5 to 0 eV": 0.39, "−0.3 to 0 eV": 0.45, "0 to 0.3 eV": 0.44, "0 to 1.5 eV": 0.61}, "shares_at_the_fermi_level_percent": {"Ti 3d": 44, "Mo 4d": 42, "C 2p": 10, "the rest": 4}, "states_at_the_fermi_level_per_eV_per_atom_of_its_element": {"Ti 3d": 0.71, "Mo 4d": 0.66, "C 2p": 0.11}}, "structure": {"cell": {"a": 10.008, "b": 3.067, "c": 5.309, "beta": 100.15}, "sites": [["Ti", "4i", 0.1324, 0, 0.3706], ["Mo", "4i", 0.3727, 0, 0.1053], ["C", "2a", 0, 0, 0], ["C", "4i", 0.2504, 0, 0.7426]], "relaxed_in": "r²SCAN", "starting_structure": "a calculated one from the Alexandria database"}, "ground_state": {"method": "r²SCAN", "program": "our DFT code", "energy_above_hull_meV_per_atom": 127, "magnetic_order": "none"}, "notes_on_the_results": {"notes": ["Part of Mo 4d lies far down, among the s bands, which pull its lower mark down to −9.0 eV, so that isn't given as a value.", "Within 1.5 eV of the Fermi level the density of states, per eV and atom and averaged over about 0.1 eV, is highest (0.90) at the upper end of that range. Within 1.5 eV of the Fermi level it is lowest (0.29) at −0.50 eV.", "The remaining notes are on the crystal's structure and ground state.", "Another structure of this formula, one from Alexandria in space group C2/m too but with its atoms arranged differently, lies 92 meV per atom below the crystal."]}, "run_times": {"this_property": ["Our DFT code, r²SCAN single point with density of states (7 atoms, 1,008 k-points, 6,292-point k-mesh for the density of states): 33 s on 16 vCPUs (AMD EPYC)."]}}